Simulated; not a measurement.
{"material": "amorphous Si₆₁Ca₃₉ oxynitride with 45% N", "family": "silicate glasses and oxynitrides", "design": {"base": "Si", "second": "Ca", "second_percent": 39, "third": null, "third_percent": 0, "fourth": null, "fourth_percent": 0, "nitrogen": 45}, "nominal_atomic_percent": {"Ca": 16.85, "N": 25.56, "O": 31.23, "Si": 26.36}, "method": "One cell of this glass, which learned potentials quenched from the melt and DFT then relaxed. One cell's values scatter about the glass's. Springs kept the hot anions from pairing. So fast a quench leaves more disorder than a real glass has, and the composition may really crystallise or unmix. VASP then calculated the cells in r²SCAN+rVV10 at one k-point, without spin. A learned potential proposes how the ions follow a strain or a field, and directions in which it slides are pinned. That can leave one cell's modulus a fifth too high. The moduli are Voigt's averages, an upper bound. Neighbours are counted within 1.32 times the cation's usual distance to its three nearest anions, and their means are over the cations. The mean bond length averages each kind of bond's median. The formation energy is from the elements' crystals and molecules, with no correction. The electrons' responses are plain r²SCAN's. The spectrum is of independent electrons on a finer mesh, with the empty bands raised by HSE06's shift. Tauc's line is fitted where α is 30,000 to 200,000 per cm, and no gap is given where it ends well below the cells' lowest transitions. The index is at 633 nm, from ε∞ in a finite field, with that spectrum's dispersion.", "check_against_measurements": {"summary": "Against measurements on dense films and bulk glasses of oxides and oxynitrides, this method's mean error, and its root-mean-square error in a change, were: density 1% low and 5% (45 cases); Young's modulus 18% low and 21% (29 cases); index 1% high and 3% (34 cases); dielectric constant κ 3% low and 37% (76 cases); Tauc gap 13% low and 23% (31 cases, and 1 with no value). Over amorphous materials of all sorts, they were 1% high and 2% for 50 bond lengths, and 1% high and 13% for 53 coordination numbers. No formation energy or thermal conductivity was compared.", "properties": {"density": {"bar": "met", "least_change_taken_as_resolved": "12%"}, "Young's modulus": {"bar": "missed, with an error in a change of 21% (23% among films), against a bar of 11% and 64% for predicting no change", "least_change_taken_as_resolved": "26%"}, "refractive index": {"bar": "missed, with an error in a change of 4.1% among films, against a bar of 3.5% and 19% for predicting no change", "least_change_taken_as_resolved": "7%"}, "dielectric constant κ": {"bar": "missed, with an error in a change of 37% (45% among films), against a bar of 15% and 90% for predicting no change", "least_change_taken_as_resolved": "45%"}, "Tauc gap": {"bar": "missed, with an error in a change of 23%, against a bar of 9% and 39% for predicting no change", "least_change_taken_as_resolved": "26%"}, "mean bond length": {"bar": "missed, with an error in a change of 2.7% among films, against a bar of 2% and 22% for predicting no change", "least_change_taken_as_resolved": "4%"}, "mean coordination number": {"bar": "missed, with an error in a change of 13% (15% among films), against a bar of 10% and 69% for predicting no change", "least_change_taken_as_resolved": "17%"}}}, "atoms_in_the_cell": {"Ca": 17, "N": 26, "O": 32, "Si": 27}, "density_g_per_cm3": 2.907, "youngs_modulus_gpa": 105.844, "mean_coordination": 4.773, "mean_bond_length_angstrom": 2.044, "formation_energy_ev_per_atom": -2.294, "static_dielectric_constant": 11.937, "refractive_index": 1.82, "tauc_gap_ev": 4.915, "bulk_modulus_gpa": 80.198, "shear_modulus_gpa": 41.344, "electronic_dielectric_constant": 3.229, "hse06_gap_between_levels_at_gamma_ev": 3.957, "failures": [], "structure_from_the_learned_potential": {"cubic_cell_side_angstrom": 10.991, "positions_angstrom": {"Ca": [[7.262, 9.133, 8.709], [2.885, 1.2, 1.566], [0.325, 9.107, 10.439], [8.801, 6.204, 1.117], [9.462, 3.431, 5.685], [4.468, 4.5, 2.045], [1.85, 6.209, 1.099], [6.032, 1.641, 0.259], [2.75, 3.987, 7.402], [3.624, 9.265, 10.198], [10.553, 7.583, 6.705], [2.89, 7.155, 5.039], [4.78, 0.608, 6.946], [5.935, 7.789, 2.605], [9.975, 2.847, 2.137], [6.428, 3.692, 7.689], [7.124, 1.158, 4.068]], "N": [[8.332, 7.262, 7.634], [0.293, 3.897, 3.957], [10.424, 1.19, 9.692], [1.962, 0.097, 10.463], [10.104, 3.782, 8.855], [1.765, 2.553, 9.127], [0.953, 2.331, 0.842], [9.628, 8.703, 1.465], [0.013, 1.962, 6.91], [0.377, 0.109, 4.597], [2.241, 9.314, 5.753], [9.132, 0.159, 5.647], [0.749, 4.879, 10.748], [3.265, 3.997, 0.195], [4.613, 1.186, 4.561], [6.607, 10.173, 6.576], [7.489, 7.296, 10.373], [8.439, 10.956, 8.337], [5.178, 7.877, 8.922], [7.76, 2.279, 9.749], [10.654, 6.487, 2.652], [8.959, 0.198, 2.824], [0.941, 5.813, 8.041], [5.701, 9.668, 3.937], [1.824, 8.504, 8.52], [2.931, 10.31, 3.149]], "O": [[7.313, 1.84, 6.473], [2.957, 6.415, 9.861], [7.132, 7.718, 5.195], [3.368, 6.512, 7.271], [10.842, 10.865, 0.949], [5.296, 8.428, 0.53], [0.195, 10.164, 7.223], [2.114, 8.545, 0.844], [9.81, 8.862, 4.195], [2.931, 2.956, 2.792], [6.829, 5.574, 2.704], [6.249, 3.113, 1.93], [8.173, 3.249, 3.702], [5.51, 3.849, 4.26], [5.167, 5.866, 0.021], [7.799, 4.905, 9.166], [4.642, 2.825, 6.632], [4.835, 8.22, 6.173], [2.624, 0.107, 7.813], [2.927, 3.605, 5.131], [8.384, 10.919, 0.086], [1.109, 8.764, 3.236], [4.315, 1.057, 9.477], [0.683, 6.469, 5.183], [2.163, 5.399, 3.324], [5.008, 0.417, 1.928], [8.962, 4.071, 0.476], [4.522, 4.482, 8.77], [5.978, 6.043, 6.908], [3.577, 7.612, 2.832], [8.204, 5.219, 5.839], [9.877, 6.436, 9.717]], "Si": [[7.487, 6.54, 6.334], [9.73, 10.545, 4.173], [0.468, 5.617, 3.842], [6.121, 9.05, 5.445], [1.796, 9.717, 7.325], [1.989, 3.757, 3.778], [0.052, 2.345, 8.542], [7.854, 0.324, 6.825], [5.812, 7.33, 10.438], [4.902, 7.166, 7.452], [1.682, 10.047, 4.374], [2.183, 6.85, 8.446], [8.308, 6.488, 9.144], [8.722, 0.881, 9.67], [0.562, 0.971, 10.947], [2.605, 8.798, 2.353], [8.68, 3.674, 9.924], [10.988, 5.219, 9.314], [9.304, 10.385, 1.38], [10.749, 0.467, 6.25], [4.622, 10.885, 3.438], [10.439, 8.141, 2.832], [6.853, 4.009, 3.16], [2.703, 1.023, 9.252], [4.447, 2.794, 5.015], [1.668, 3.481, 10.789], [3.998, 5.087, 10.128]]}}, "structure_relaxed_by_dft": {"cubic_cell_side_angstrom": 10.978, "positions_angstrom": {"Ca": [[7.233, 9.125, 8.688], [2.901, 1.203, 1.554], [0.323, 9.081, 10.425], [8.788, 6.205, 1.125], [9.447, 3.408, 5.678], [4.446, 4.53, 2.08], [1.84, 6.208, 1.109], [6.009, 1.65, 0.261], [2.758, 3.99, 7.389], [3.613, 9.274, 10.162], [10.555, 7.537, 6.75], [2.897, 7.147, 5.016], [4.804, 0.613, 6.959], [5.957, 7.804, 2.568], [9.964, 2.864, 2.136], [6.408, 3.689, 7.692], [7.11, 1.16, 4.056]], "N": [[8.313, 7.261, 7.627], [0.288, 3.888, 3.968], [10.407, 1.195, 9.68], [1.951, 0.098, 10.445], [10.082, 3.783, 8.845], [1.764, 2.561, 9.129], [0.954, 2.325, 0.852], [9.615, 8.674, 1.457], [0.038, 1.975, 6.899], [0.381, 0.117, 4.58], [2.241, 9.294, 5.739], [9.124, 0.2, 5.628], [0.747, 4.878, 10.738], [3.259, 4.003, 0.22], [4.616, 1.17, 4.577], [6.61, 10.145, 6.555], [7.475, 7.302, 10.366], [8.419, 10.942, 8.326], [5.165, 7.853, 8.897], [7.744, 2.278, 9.743], [10.651, 6.472, 2.651], [8.923, 0.185, 2.813], [0.944, 5.8, 8.032], [5.696, 9.65, 3.922], [1.825, 8.494, 8.498], [2.936, 10.293, 3.139]], "O": [[7.272, 1.831, 6.482], [2.95, 6.408, 9.854], [7.13, 7.697, 5.167], [3.364, 6.488, 7.247], [10.816, 10.839, 0.942], [5.271, 8.446, 0.507], [0.194, 10.168, 7.212], [2.109, 8.532, 0.824], [9.803, 8.856, 4.193], [2.928, 2.94, 2.8], [6.819, 5.571, 2.707], [6.222, 3.112, 1.937], [8.164, 3.241, 3.696], [5.508, 3.839, 4.274], [5.163, 5.87, 0.035], [7.779, 4.907, 9.161], [4.626, 2.818, 6.642], [4.835, 8.189, 6.146], [2.634, 0.109, 7.804], [2.922, 3.591, 5.138], [8.363, 10.891, 0.078], [1.111, 8.745, 3.218], [4.312, 1.058, 9.483], [0.687, 6.469, 5.189], [2.17, 5.386, 3.334], [5.012, 0.424, 1.932], [8.951, 4.07, 0.481], [4.519, 4.485, 8.768], [5.985, 6.012, 6.889], [3.581, 7.589, 2.804], [8.242, 5.226, 5.822], [9.869, 6.446, 9.703]], "Si": [[7.493, 6.534, 6.315], [9.718, 10.541, 4.163], [0.465, 5.607, 3.853], [6.118, 9.025, 5.422], [1.794, 9.71, 7.305], [1.98, 3.738, 3.786], [0.054, 2.352, 8.533], [7.846, 0.32, 6.811], [5.797, 7.33, 10.422], [4.903, 7.138, 7.425], [1.684, 10.037, 4.364], [2.188, 6.838, 8.432], [8.292, 6.491, 9.14], [8.706, 0.877, 9.659], [0.55, 0.967, 10.94], [2.611, 8.787, 2.333], [8.66, 3.672, 9.915], [10.971, 5.214, 9.302], [9.279, 10.353, 1.375], [10.744, 0.484, 6.232], [4.62, 10.869, 3.441], [10.43, 8.127, 2.833], [6.839, 4.006, 3.162], [2.696, 1.032, 9.241], [4.438, 2.779, 5.02], [1.668, 3.481, 10.789], [3.994, 5.084, 10.134]]}}, "run_times": ["melt and quench on the learned potential PET-MAD-S 1.6, 4 runs (101 to 102 atoms): 6,969 to 6,998 s each on 4 vCPUs (AMD EPYC).", "r²SCAN+rVV10 relaxation in VASP, 6 runs (101 to 102 atoms): 262 to 401 s each on 16 vCPUs (AMD EPYC, Intel Xeon).", "r²SCAN response to a field in VASP, 4 runs (101 to 102 atoms): 748 to 1,937 s each on 16 vCPUs (AMD EPYC, Intel Xeon).", "r²SCAN+rVV10 force constants in VASP, 4 runs (101 to 102 atoms): 444 to 757 s each on 16 vCPUs (AMD EPYC).", "r²SCAN+rVV10 elastic constants in VASP, 6 runs (101 to 102 atoms): 584 to 2,048 s each on 16 vCPUs (AMD EPYC).", "HSE06 levels in VASP, 4 runs (101 to 102 atoms): 127 to 223 s each on 16 vCPUs (AMD EPYC).", "r²SCAN optical spectrum in VASP, 4 runs (101 to 102 atoms): 443 to 686 s each on 16 vCPUs (AMD EPYC).", "melt and quench on the learned potential PET-MAD-S 1.6 (with VASP's single points, to correct its pressure), 2 runs (102 atoms): 3,510 to 3,554 s each on 4 vCPUs (Intel Xeon)."]}